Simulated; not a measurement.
{"formula": "CaGa4O7", "space_group": "C2/c", "property": "spin–orbit splittings at the band edges", "method": {"name": "r²SCAN with spin–orbit coupling", "program": "dft", "known_error": "In our tests on 11 semiconductors with no atom heavier than tellurium, r²SCAN's split-off energies were typically 5% under the measured ones (in Carrier and Wei, arXiv:cond-mat/0403409), while its gaps are usually too narrow, and its spin splittings have had only one test against measurement (Sakano et al., arXiv:1205.3005)."}, "notes": ["The bands, and so the gap, were made self-consistent with spin–orbit coupling, with no atom moved.", "The crystal has an inversion, which with time reversal keeps every level twofold, so no band's spins are split.", "The remaining notes are on the crystal's structure and ground state.", "The gap in r²SCAN is typically 20 to 30% too narrow, by our tests."], "structure": {"cell": {"a": 13.112, "b": 9.119, "c": 5.617, "beta": 104.76}, "sites": [["Ca", "4e", 0, 0.2067, 0.25], ["Ga", "8f", 0.121, 0.4365, 0.7447], ["Ga", "8f", 0.16, 0.0853, 0.8135], ["O", "4e", 0, 0.4641, 0.25], ["O", "8f", 0.1136, 0.2499, 0.6355], ["O", "8f", 0.1141, 0.0659, 0.0936], ["O", "8f", 0.1929, 0.4384, 0.08]], "relaxed_in": "r²SCAN", "starting_structure": "a measured one from the Crystallography Open Database"}, "values": {"r²SCAN_gap_without_the_coupling_eV": 3.33, "r²SCAN_gap_with_the_coupling_eV": 3.33, "valence_top_at": "Γ", "conduction_bottom_at": "Γ", "valence_spin_splitting_meV": 0, "valence_spin_splitting_coefficient_α_eV_Å": 0, "conduction_spin_splitting_meV": 0, "conduction_spin_splitting_coefficient_α_eV_Å": 0}, "ground_state": {"method": "r²SCAN", "program": "dft", "energy_above_hull_meV_per_atom": 0, "magnetic_order": "none"}, "notes_on_the_results": {"notes": ["Without the coupling, neither edge is a threefold level that lies clear of the other bands, so no split-off energy is given."]}, "run_times": {"this_property": ["r²SCAN+SOC single point with band energies (24 atoms, 32 k-points, with a search for the band edges): 13 min on 16 vCPUs (Intel Xeon)."]}}